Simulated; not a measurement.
{"formula": "Fe2GeO5", "space_group": "Cmcm", "property": "electric field gradients and quadrupole couplings", "method": {"name": "r²SCAN+U (U = 2.5 eV on Fe)", "program": "dft", "known_error": "In our tests on 74 crystals, none a known magnet or with a U, 83 quadrupole couplings lay typically 10% from the measured ones, but small ones can be far off, and in four salts with nearly degenerate d orbitals Fe's Mössbauer splittings were mostly 1.6 to 3 times too large."}, "notes": ["The gradients are for atoms at rest. Vzz is the tensor's principal value of largest size. A coupling is the size of eQVzz/h, for the isotope's tabulated quadrupole moment Q (Stone, IAEA, INDC(NDS)-0833, 2021). A site's number counts its element's sites in the structure's order.", "The gradients are those of the magnetic state, whose order, uneven filling of the orbitals or slight distortion can give a site a gradient or an asymmetry that the structure's symmetry forbids. Where it makes a site's atoms differ, the largest is given. An NQR line leaves out the hyperfine field of that order, which would split it.", "The remaining notes are on the crystal's structure and ground state.", "In our tests on oxides, the gap in r²SCAN with a U missed measured ones by 0.5 eV on average, and was about as often too wide as too narrow.", "r²SCAN+U can choose the wrong magnetic order, or give one to a crystal that really has none."], "caution": "Some of these results are doubtful; see the notes after them.", "structure": {"cell": {"a": 3.73, "b": 9.836, "c": 9.661}, "sites": [["Fe", "8f", 0, 0.1373, 0.0688], ["Ge", "4c", 0, 0.8181, 0.25], ["O", "4c", 0, 0.265, 0.25], ["O", "8f", 0, 0.052, 0.6163], ["O", "8f", 0, 0.3065, 0.5921]], "relaxed_in": "r²SCAN+U (U = 2.5 eV on Fe)", "starting_structure": "a calculated one from the Open Quantum Materials Database"}, "values": {"sites": {"Fe": {"Vzz_1e21_V_per_m2": 4.66, "asymmetry": 0.51}, "Ge": {"Vzz_1e21_V_per_m2": 5.98, "asymmetry": 0.35, "isotope": "73Ge", "quadrupole_coupling_size_MHz": 28.3, "highest_NQR_line_MHz": 4.67}, "O1": {"Vzz_1e21_V_per_m2": 6.26, "asymmetry": 0.29, "Vzz_axis": "along a", "isotope": "17O", "quadrupole_coupling_size_MHz": 3.87, "highest_NQR_line_MHz": 1.14}, "O2": {"Vzz_1e21_V_per_m2": 6.67, "asymmetry": 0.83, "Vzz_axis": "towards a neighbouring Ge", "isotope": "17O", "quadrupole_coupling_size_MHz": 4.13, "highest_NQR_line_MHz": 1.12}, "O3": {"Vzz_1e21_V_per_m2": -3.76, "asymmetry": 0.28, "Vzz_axis": "at 77° to its shortest bond (to Ge)", "isotope": "17O", "quadrupole_coupling_size_MHz": 2.33, "highest_NQR_line_MHz": 0.687}}}, "ground_state": {"method": "r²SCAN+U", "program": "dft", "energy_above_hull_meV_per_atom": 49, "magnetic_order": "antiferromagnetic"}, "notes_on_the_results": {"notes": ["By Löwdin's projections, O1's p orbital along the axis of Vzz holds 1.57 electrons, and the two across it 1.77 each on average; O2's p orbital along the axis of Vzz holds 1.60 electrons, and the two across it 1.78 each on average; O3's p orbital along the axis of Vzz holds 1.79 electrons, and the two across it 1.68 each on average. These counts move charge from anions to cations, so they compare only between sites with like neighbours, and to about 0.03 electron. In our tests such counts followed large changes of a gradient, but not always those of about 10%.", "Where the asymmetry is near 1, Vzz's sign and axis say little."]}, "run_times": {"this_property": ["r²SCAN+U single point with electric field gradients (32 atoms, 108 k-points, spin-polarised): 40 s on 16 vCPUs (AMD EPYC).", "r²SCAN+U single point (32 atoms, 108 k-points, spin-polarised): 60 s on 16 vCPUs (AMD EPYC).", "Together these used 27 vCPU-minutes."]}}